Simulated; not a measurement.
{"formula": "Tl3AsS4", "space_group": "Pnma", "property": "the gap in a hybrid made for molecules, with unscreened exchange at long range", "method": {"name": "a long-range corrected hybrid, starting from the crystal as relaxed in r²SCAN+rVV10", "program": "dft", "settings": {"hybrid": "LC-wPBE"}, "run_in": "LC-ωPBE", "as_run": ["The DFT code calculated the crystal as relaxed in r²SCAN+rVV10, with no atom moved, in LC-ωPBE, which has no exact exchange at short range and 100% at long range, on PBE."], "in_general": "CAM-B3LYP (Yanai et al., 2004) and LC-ωPBE (Vydrov and Scuseria, 2006) lack a crystal's screening. Spin–orbit coupling and zero-point motion are left out. Allowing for those, in our tests CAM-B3LYP's gaps were 1 to 3 eV too wide in semiconductors and main-group oxides, and LC-ωPBE's 4 to 5, reaching 5 and 7 with partly filled d shells. CAM-B3LYP was within about 1 eV in alkali halides and alkaline-earth fluorides. The DFT code gives the levels and the moments. Our own scripts find the band edges, taking levels between the k-mesh's points from a like hybrid of shorter range.", "caveats": ["Spin–orbit coupling, which is left out, may narrow this gap. In our tests on 202 insulators with thallium, pooled over methods from PBE and r²SCAN to hybrids and G₀W₀, it took 0.15 eV off the gap in the median, and up to 1.0."]}, "notes": ["The DFT code calculated the crystal as relaxed in r²SCAN+rVV10, with no atom moved, in LC-ωPBE, which has no exact exchange at short range and 100% at long range, on PBE."], "structure": {"cell": {"a": 8.889, "b": 10.781, "c": 9.083}, "sites": [["Tl", "4c", 0.1121, 0.25, 0.1098], ["Tl", "8d", 0.0633, 0.5485, 0.3045], ["As", "4c", 0.2187, 0.25, 0.5271], ["S", "4c", 0.1936, 0.25, 0.7674], ["S", "4c", 0.494, 0.25, 0.0674], ["S", "8d", 0.1565, 0.5854, 0.9644]], "relaxed_in": "r²SCAN+rVV10", "starting_structure": "a measured one from the Crystallography Open Database"}, "values": {"band_gap_by_LC-ωPBE_in_eV": 6.62}, "notes_on_the_results": {"notes": ["Band gap (LC-ωPBE): 6.62 eV, indirect, from the zone-boundary point k = (0, 0, 0.5) to a point near k = (0, 0, 0.17). At their nearest, the two edges' k-points lie 0.23 Å⁻¹ apart. The least direct gap is 6.65 eV, at a point near k = (0, 0, 0.17). Spin–orbit coupling, which is left out, may narrow this gap. In our tests on 202 insulators with thallium, pooled over methods from PBE and r²SCAN to hybrids and G₀W₀, it took 0.15 eV off the gap in the median, and up to 1.0. r²SCAN+rVV10's own gap is 1.69 eV, and its least direct gap is 1.73 eV. Here k is in the reciprocal axes of the conventional cell."]}, "run_times": {"this_calculation": ["LC-ωPBE single point (32 atoms, 12 k-points): 7.3 min on 32 vCPUs (Intel Xeon).", "The DFT code, double-range-separated hybrid single point with band energies (32 atoms, 12 k-points, bands at 8 k-points): 5.5 min on 32 vCPUs (AMD EPYC).", "Together these used 6.8 vCPU-hours."]}}